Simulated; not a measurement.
{"material": "amorphous Mo₃₈Si₃₁W₁₈Ni₁₃", "family": "amorphous metals", "design": {"base": "Mo", "second": "Ni", "second_percent": 13, "third": "W", "third_percent": 18, "fourth": "Si", "fourth_percent": 31}, "nominal_atomic_percent": {"Mo": 38.0, "Ni": 13.0, "Si": 31.0, "W": 18.0}, "method": "One cell of this glass, which learned potentials quenched from the melt and DFT then relaxed. One cell's values scatter about the glass's. So fast a quench leaves more disorder than a real glass has, and the composition may really crystallise or unmix. VASP then calculated the cells in r²SCAN at one k-point, without spin. A cell counts as relaxed if no force is over 0.15 eV/Å. For the moduli, our DFT code relaxed the atoms of this cell further, to a tolerance of 0.01 eV/Å, in r²SCAN at one k-point, at VASP's volume and with spin treated as in VASP. No atom moved by more than 0.04 Å. Our DFT code then relaxed the atoms again under each of six strains, at ±1%. A cell gives no moduli if an atom then moves by over 0.15 Å. One k-point is coarse for a metal, so a finer mesh could move the moduli either way. The moduli are Voigt's averages, an upper bound. Neighbours are counted within the mean of their solid-angle shells, and their means are over the atoms. The mean bond length averages each kind of bond's median. The formation energy is from the elements' crystals and molecules, whose runs had their own cutoff and k-meshes, with no correction.", "check_against_measurements": {"summary": "Against measurements on amorphous metals, this method's mean error, and its root-mean-square error in a change, were: density 3% high and 9% (31 cases); Young's modulus 9% low and 17% (58 cases, and 2 with no value). Over amorphous materials of all sorts, they were 1% high and 2% for 50 bond lengths, and 1% high and 13% for 53 coordination numbers. No formation energy or thermal conductivity was compared. Magnetisations were compared almost only for alloys rich in Fe, Co and Ni. The spins start parallel, so a dilute alloy can keep a moment here and really be no ferromagnet, as Co₄₅Y₅₅ did, with 0.12 T. Moduli for which DFT relaxed the atoms under strain, as here, weren't compared with measurements. In those that were, a learned potential proposed how the atoms shift, which relaxes them less fully, and so gives stiffer values. So this record's method is probably further below measured moduli, on average, than that comparison shows.", "properties": {"density": {"bar": "missed, with an error in a change of 9%, against a bar of 5.5% and 80% for predicting no change", "least_change_taken_as_resolved": "10%"}, "Young's modulus": {"bar": "unchecked", "least_change_taken_as_resolved": "22%"}}}, "atoms_in_the_cell": {"Mo": 38, "Ni": 13, "Si": 31, "W": 18}, "density_g_per_cm3": 9.997, "youngs_modulus_gpa": 181.29, "mean_coordination": 12.1, "mean_bond_length_angstrom": 2.729, "formation_energy_ev_per_atom": -0.084, "bulk_modulus_gpa": 224.532, "shear_modulus_gpa": 66.386, "failures": [], "structure_from_the_learned_potential": {"cubic_cell_side_angstrom": 11.263, "positions_angstrom": {"Mo": [[7.16, 5.486, 1.44], [4.933, 7.262, 6.138], [6.785, 9.771, 0.639], [0.6, 5.707, 0.113], [2.086, 9.366, 5.949], [0.069, 0.457, 4.306], [10.975, 7.843, 6.58], [8.297, 7.712, 2.751], [5.647, 5.159, 3.647], [10.212, 2.153, 2.329], [2.386, 7.745, 10.016], [3.951, 0.239, 0.485], [1.376, 10.008, 0.299], [5.878, 3.02, 1.265], [4.917, 6.706, 10.636], [2.028, 10.218, 3.022], [3.772, 5.264, 1.103], [4.24, 8.907, 8.138], [0.848, 2.305, 6.551], [8.177, 1.061, 3.59], [9.054, 5.235, 10.062], [10.743, 2.945, 11.139], [7.46, 3.152, 5.648], [4.322, 9.155, 11.059], [10.21, 0.909, 8.746], [1.524, 1.294, 1.616], [0.488, 9.435, 8.698], [8.159, 0.996, 0.017], [10.083, 3.422, 4.667], [7.507, 1.218, 7.991], [9.33, 0.864, 5.889], [6.661, 6.57, 8.406], [9.427, 9.465, 0.1], [7.075, 3.942, 8.201], [4.184, 0.853, 3.188], [1.332, 1.154, 9.71], [3.512, 2.692, 5.616], [0.087, 3.776, 8.796]], "Ni": [[5.826, 10.997, 9.593], [10.87, 10.699, 2.075], [3.995, 6.261, 8.343], [4.885, 4.571, 6.877], [4.435, 3.927, 10.029], [1.431, 4.343, 4.874], [7.481, 7.387, 10.99], [4.045, 1.495, 9.373], [1.967, 3.457, 10.718], [2.271, 4.776, 7.25], [1.818, 6.632, 5.553], [7.907, 3.538, 3.031], [6.433, 10.183, 3.24]], "Si": [[8.775, 2.808, 9.607], [5.823, 2.613, 3.809], [2.663, 2.874, 8.334], [1.285, 2.454, 3.876], [2.447, 5.252, 9.573], [6.122, 2.119, 10.065], [6.517, 4.817, 10.436], [0.127, 4.988, 6.497], [1.147, 8.108, 4.072], [9.431, 6.88, 0.558], [9.522, 2.969, 7.214], [6.281, 0.651, 1.72], [2.508, 0.486, 5.125], [8.26, 5.432, 4.13], [10.737, 0.444, 0.055], [7.835, 10.095, 5.042], [1.12, 3.764, 1.643], [3.551, 2.628, 0.681], [6.324, 8.712, 9.618], [6.238, 8.055, 4.233], [6.751, 5.538, 6.074], [8.122, 10.444, 9.444], [2.164, 7.493, 7.57], [8.41, 3.389, 0.81], [2.921, 10.553, 9.49], [0.399, 11.082, 6.826], [5.277, 2.366, 7.413], [8.715, 10.156, 2.418], [3.53, 5.248, 5.112], [0.021, 8.035, 10.699], [4.363, 9.679, 2.332]], "W": [[9.096, 5.509, 7.199], [6.138, 0.71, 5.513], [2.64, 7.743, 1.391], [0.119, 6.436, 8.758], [1.565, 5.862, 2.894], [4.476, 9.931, 5.097], [9.311, 9.912, 7.234], [5.615, 7.56, 1.82], [11.071, 8.074, 2.008], [10.04, 5.021, 2.126], [8.204, 7.682, 5.866], [3.431, 3.613, 3.104], [4.033, 0.121, 7.229], [3.694, 7.503, 3.758], [10.542, 6.341, 4.422], [9.087, 7.933, 8.926], [6.643, 9.606, 7.279], [10.219, 9.355, 4.461]]}}, "structure_relaxed_by_dft": {"cubic_cell_side_angstrom": 11.257, "positions_angstrom": {"Mo": [[7.254, 5.424, 1.497], [5.074, 7.363, 6.0], [6.702, 9.718, 0.855], [0.589, 5.698, 0.099], [1.993, 9.505, 5.903], [0.161, 0.408, 4.373], [10.841, 7.771, 6.588], [8.347, 7.486, 2.814], [5.683, 5.12, 3.652], [10.283, 2.232, 2.342], [2.378, 7.732, 10.009], [4.032, 0.208, 0.552], [1.439, 10.039, 0.341], [5.894, 3.036, 1.222], [4.734, 6.604, 10.266], [2.053, 10.233, 3.047], [3.527, 5.338, 0.887], [4.291, 8.911, 8.104], [0.783, 2.381, 6.529], [8.423, 0.966, 3.58], [9.055, 5.222, 10.01], [10.764, 2.917, 11.114], [7.43, 3.123, 5.657], [4.382, 9.081, 11.07], [10.186, 1.01, 8.758], [1.529, 1.282, 1.646], [0.353, 9.553, 8.753], [8.185, 0.95, 11.225], [10.151, 3.433, 4.697], [7.522, 1.187, 7.98], [9.363, 0.894, 5.903], [6.647, 6.617, 8.307], [9.235, 9.386, 0.151], [7.052, 3.952, 8.196], [4.182, 0.868, 3.158], [1.284, 1.089, 9.651], [3.623, 2.711, 5.578], [0.097, 3.808, 8.783]], "Ni": [[5.892, 10.987, 9.653], [10.753, 10.688, 2.135], [3.711, 6.431, 7.943], [4.871, 4.59, 6.986], [4.569, 3.878, 10.053], [1.479, 4.362, 4.903], [7.326, 7.262, 10.957], [4.025, 1.448, 9.475], [2.022, 3.414, 10.609], [2.346, 4.585, 7.199], [1.892, 6.691, 5.693], [7.919, 3.423, 3.054], [6.38, 10.535, 3.389]], "Si": [[8.727, 2.806, 9.629], [5.855, 2.583, 3.787], [2.647, 2.739, 8.308], [1.302, 2.464, 3.89], [2.47, 5.231, 9.457], [6.152, 2.066, 10.059], [6.576, 4.923, 10.438], [0.209, 5.066, 6.534], [1.162, 8.079, 4.092], [9.377, 6.858, 0.499], [9.474, 3.008, 7.24], [6.382, 0.762, 1.756], [2.604, 0.542, 5.166], [8.292, 5.295, 4.206], [10.731, 0.371, 0.061], [7.825, 10.129, 5.071], [1.213, 3.738, 1.558], [3.536, 2.625, 0.712], [6.388, 8.732, 9.631], [6.213, 8.262, 3.932], [6.706, 5.495, 6.041], [8.196, 10.443, 9.365], [1.929, 7.843, 7.634], [8.426, 3.314, 0.832], [2.929, 10.499, 9.539], [0.459, 11.225, 6.945], [5.245, 2.386, 7.543], [8.634, 9.954, 2.536], [3.57, 5.292, 5.17], [0.008, 8.112, 10.768], [4.466, 9.59, 2.405]], "W": [[9.069, 5.531, 7.1], [6.111, 0.729, 5.595], [2.514, 7.763, 1.402], [0.04, 6.478, 8.812], [1.522, 5.797, 2.93], [4.491, 9.876, 5.091], [9.434, 9.895, 7.167], [5.433, 7.309, 1.654], [10.991, 8.011, 2.039], [10.093, 4.985, 2.078], [8.12, 7.64, 5.738], [3.409, 3.623, 3.093], [4.061, 0.137, 7.309], [3.674, 7.496, 3.746], [10.577, 6.272, 4.383], [9.034, 7.968, 8.969], [6.663, 9.619, 7.296], [10.186, 9.308, 4.452]]}}, "run_times": ["tight r²SCAN relaxation in our DFT code, 6 runs (100 atoms): 26 to 75 s each on 16 vCPUs (AMD EPYC, Intel Xeon).", "r²SCAN relaxations in our DFT code at a strain of each sign, 36 runs (100 atoms): 56 to 215 s each on 16 vCPUs (AMD EPYC, Intel Xeon)."]}